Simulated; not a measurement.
{"formula": "Ta6Mo5Zn", "space_group": "Immm", "property": "optical response and colour of a metal", "method": {"name": "r²SCAN", "program": "dft", "known_error": "In our tests on 21 metals, its reflectance near 633 nm missed the measured one by 4 percentage points in the median, but by 19 to 28 in copper, TiN and AuAl₂, and in an earlier test by 38 in VN."}, "notes": ["The spectrum is that of independent particles, without local fields or spin–orbit coupling. The free electrons' damping isn't calculated, but taken as 0.1 eV. The transitions between bands are smeared by 0.1 eV, and their lifetimes, which would smooth peaks and dips, are left out.", "A reflectance is a flat surface's at normal incidence, and the colour is that of its mirror reflection in daylight. They and ε are means over polarisations. The film is free-standing and has that mean ε, and the sunlight is AM1.5G. The sphere is far smaller than the wavelength, and a value for a range is a mean over photon energy. The dip is the lowest clear local minimum from 390 to 750 nm, and its place is only rough.", "The lowest plasmon is taken as the first energy at which ε₁ rises through zero with an ε₂ under 2, or under 5 if that zero is sharp. The strongest peak of energy loss can lie far higher. Over 8 eV ε₁ often grazes zero, so the plasmon can be many eV wide, and another zero could have counted. Its energy hasn't been tested against measurement."], "structure": {"cell": {"a": 4.516, "b": 6.444, "c": 13.664}, "sites": [["Ta", "4g", 0, 0.2416, 0], ["Ta", "8l", 0, 0.2527, 0.3319], ["Mo", "2b", 0, 0.5, 0.5], ["Mo", "4i", 0, 0, 0.1676], ["Mo", "4j", 0.5, 0, 0.3391], ["Zn", "2c", 0.5, 0.5, 0]], "relaxed_in": "r²SCAN", "starting_structure": "a calculated one from the Alexandria database"}, "values": {"unscreened_plasma_energy_of_free_electrons_eV": 4.41, "least_unscreened_plasma_energy_over_polarisations_eV": 4.07, "polarisation_of_plasmon_and_onset": "along b", "lowest_plasmon_eV": 23.01, "interband_onset_eV": null, "reflectance_percent": {"450 nm": 53, "550 nm": 57, "633 nm": 60, "650 nm": 60}, "permittivity_at_633_nm": {"ε1": -1.0, "ε2": 28}, "dip_in_reflectance": {"wavelength_nm": 400, "reflectance_percent": 51}, "interband_ε2": {"0.5 eV": 98, "0.75 eV": 74, "1 eV": 52, "1.25 eV": 41, "1.5 eV": 34, "2 eV": 27, "3 eV": 19, "5 eV": 16}, "plasmonic_quality_−ε1/ε2_at_633_nm": 0.04, "colour_CIELAB": {"L*": 80, "a*": 0, "b*": 4, "C*": 4}, "sunlight_absorbed_by_an_opaque_piece_percent": 37, "daylight_through_a_10_nm_film_percent": 17, "width_of_hyperbolic_range_eV": 0.0, "absorption_of_a_small_sphere_in_water_um2_per_um3": {"400 to 700 nm": 11, "700 to 1350 nm": 3.9}, "mean_interband_ε2_from_800_to_2500_nm": 56}, "ground_state": {"method": "r²SCAN", "program": "dft", "energy_above_hull_meV_per_atom": 44, "magnetic_order": "none"}, "notes_on_the_results": {"notes": ["The free electrons' plasma energy is 4.41 eV (4.1 along a, 4.6 along b and 4.5 along c). The plasmon is given for light polarised along b, where the crystal conducts best. That polarisation's ε₁ first rises through zero at 1.80 eV, but with an ε₂ of 28 that is too damped to count as a plasmon. The lowest zero that is sharp, or has little loss, is the plasmon at 23.01 eV.", "For light polarised along b, the ε₂ of the transitions between bands is already over 1 at 0.3 eV, the lowest energy that is looked at, so no onset is given. A clear window, in which it stays under 1 just above the plasmon, is looked for only where the plasmon lies under 5 eV.", "At 633 nm, by axis, ε is 0.33 + 27i along a, 0.54 + 28i along b and −3.9 + 30i along c. Depending on the polarisation, it reflects 58% along a, 59% along b and 62% along c, a contrast of 4 points.", "The absorption of a small sphere of it in water has no strong, clear peak between 0.5 and 5 eV, but rises to 34 μm² per μm³ by 5 eV. The sphere's plasmon needs ε₁ near −3.5 and a small ε₂.", "From 1.80 eV to 2.52 eV, ε₁ is negative for one polarisation and positive for another, and that is the widest of several such stretches. But to count as hyperbolic it has to be larger in size than ε₂ in both, and no such range is 0.05 eV wide. Within that stretch it comes nearest at 2.28 eV, where ε is 3.2 + 25i along a, 0.07 + 25i along b and −3.4 + 23i along c."]}, "run_times": {"this_property": ["r²SCAN single point with independent-particle optics (12 atoms, 320 k-points, 160-point k-mesh for the optics, 197 bands, k·p interpolation between the k-points): 2.7 min on 4 vCPUs (AMD EPYC)."]}}